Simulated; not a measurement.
{"formula": "TiAs", "space_group": "P6_3/mmc", "property": "electron–phonon coupling and superconductivity", "method": {"name": "Harmonic phonons and their coupling to the electrons by linear response in r²SCAN, without spin–orbit coupling, and then the isotropic Eliashberg equations, with an assumed μ* of 0.13, the conventional value (arXiv:cond-mat/9604124), which we take at the phonons' root mean square energy", "program": "dft", "known_error": "In our tests on 39 superconductors it gave 0.3 to 5.5 times the measured transition temperature, and typically 1.3 times, on 20 its λ was typically 1.5 times the value inferred from experiment, and a few metals that hardly superconduct, or don't, got transitions of up to 12 K."}, "notes": ["The mesh of phonons stands for a supercell 11 Å wide. The electrons' smearing of 0.4 eV, with which the phonons were calculated, can hide a weak charge-density wave. For the sums over the Fermi surface, the phonons and their coupling were interpolated onto a much denser mesh.", "The anisotropic transition temperature is from equations that let the gap vary over the Fermi surface, and follow the density of states away from the Fermi level.", "With an eighth of the points on the mesh for the Fermi surface, λ comes out within 1%. The full mesh's density of states is within 3% of the converged one. The phonons' own mesh wasn't refined. At q = (0.5, 0, 0) and q = (0.5, 0, 0.5) in the reciprocal axes of the cell that is given, where a distortion would double the primitive cell, the phonons are merely interpolated, so an instability there could be missed.", "A transition temperature of zero means that none was found down to 0.1 K."], "values": {"electron_phonon_coupling_lambda": 0.33, "lambda_by_the_element_that_moves": {"Ti": 0.17, "As": 0.16}, "three_lowest_branches_share_of_lambda_percent": 36, "most_strongly_coupled_share_of_the_zone_that_gives_half_of_lambda_percent": 35, "superconducting_temperature_K": 0.0, "superconducting_temperature_at_other_mu_star_K": {"0.10": 0.25, "0.16": 0}, "superconducting_temperature_anisotropic_K": 0.15, "sommerfeld_coefficient_with_phonon_enhancement_mJ_per_K2_per_mol_of_formula_units": 5.1, "states_of_both_spins_at_fermi_level_per_eV_per_atom": 0.82, "plasma_energy_eV": 3.5, "root_mean_square_fermi_speed_1e6_m_per_s": 0.32, "coupling_weighted_logarithmic_mean_phonon_energy_meV": 22, "coupling_weighted_root_mean_square_phonon_energy_meV": 25, "lambda_times_mean_square_phonon_energy_meV2": 200, "phonon_energy_below_which_half_of_lambda_lies_meV": 23, "highest_phonon_energy_meV": 36}, "structure": {"cell": {"a": 3.672, "c": 6.039}, "sites": [["Ti", "2a", 0, 0, 0], ["As", "2c", "1/3", "2/3", 0.25]], "relaxed_in": "r²SCAN", "starting_structure": "a calculated one from the Materials Project"}, "ground_state": {"method": "r²SCAN", "program": "dft", "energy_above_hull_meV_per_atom": 7, "magnetic_order": "none"}, "notes_on_the_results": {"notes": ["The remaining notes are on the crystal's structure and ground state.", "The crystal lies 7 meV per atom above another structure of this formula, one from the Materials Project in space group P6_3/mmc too but with its atoms arranged differently."]}, "run_times": {"this_property": ["r²SCAN single point (4 atoms, 144 k-points): 3 s on 4 vCPUs (Intel Xeon 6975P-C).", "r²SCAN relaxation, 2 runs (4 atoms, 4 steps): 8 s (600 k-points) and 20 s (3,564 k-points) on 4 vCPUs (Intel Xeon).", "r²SCAN DFPT electron–phonon coupling with its ground state, Boltzmann resistivity and Eliashberg equations (4 atoms, 486 k-points, 18-point q-mesh, 9,216-point fine k- and q-mesh): 5.9 min on 16 vCPUs (AMD EPYC).", "Together these used 96 vCPU-minutes."]}}